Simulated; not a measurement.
{"formula": "Na14Fe2O9", "space_group": "P-1", "property": "magnetic ground state among collinear orders", "method": {"name": "r²SCAN+U (U = 2.5 eV on Fe)", "program": "dft", "known_error": "On oxides and halides with a U in our tests, it told rightly whether a magnet has a net moment or is an antiferromagnet in 158 of 184, missed measured ordered moments by 0.3 μB on average, and gave an order to 10 of 11 that really have none. Its competing phases and elements may have used any of our builds. Put on one zero, their energies agreed within 0.13 meV per atom in nine of ten, but about one magnetic run in fifty ended in another state."}, "notes": ["The moments are spins alone, and a site's is that within a sphere whose radius is about 0.4 of its atom's shortest bond.", "A label such as O2 counts that element's sites, in the structure's order.", "In our tests on oxides, the gap in r²SCAN with a U missed measured ones by 0.5 eV on average, and was about as often too wide as too narrow."], "caution": "Some of these results are doubtful; see the notes after them.", "structure": {"cell": {"a": 6.564, "b": 6.624, "c": 9.269, "alpha": 89.15, "beta": 89.65, "gamma": 59.87}, "sites": [["Na", "2i", 0, 1.0015, 0.2521], ["Na", "2i", 0.0379, 0.6405, 0.0927], ["Na", "2i", 0.0638, 0.3131, 0.4068], ["Na", "2i", 0.3117, 0.6264, 0.4086], ["Na", "2i", 0.3225, 0.0374, 0.0914], ["Na", "2i", 0.3605, 0.6794, 0.9087], ["Na", "2i", 0.3782, 0.9309, 0.5909], ["Fe", "2i", 0.3324, 0.3309, 0.7394], ["O", "1a", 0, 0, 0], ["O", "2i", 0.0586, 0.2992, 0.6609], ["O", "2i", 0.3064, 0.6402, 0.6655], ["O", "2i", 0.3322, 0.3373, 0.9589], ["O", "2i", 0.3607, 0.9482, 0.3375]], "relaxed_in": "r²SCAN+U (U = 2.5 eV on Fe)", "starting_structure": "a calculated one from the Materials Project"}, "values": {"magnetic_order": "ferromagnetic", "kind_of_order_is_decided_in_this_method": false, "net_moment_μB_per_formula_unit": 8.0, "magnetisation_T": 0.27, "site_moments_μB": {"Fe": 3.3, "O2": 0.06, "O3": 0.05, "O4": 0.06, "O5": 0.06}, "list_of_orders": [{"order": "parallel spins", "energy_meV_per_magnetic_atom": 0}, {"order": "spins opposed in all of the Fe–Fe pairs at 5.82 Å, all at 5.84 Å, all at 5.88 Å and none at 6.10 Å", "energy_meV_per_magnetic_atom": 0.3}, {"order": "spins opposed in all of the Fe–Fe pairs at 5.82 Å, none at 5.84 Å, none at 5.88 Å and none at 6.10 Å", "energy_meV_per_magnetic_atom": 0.4}, {"order": "spins opposed in none of the Fe–Fe pairs at 5.82 Å, all at 5.84 Å, none at 5.88 Å and none at 6.10 Å", "energy_meV_per_magnetic_atom": 0.4}]}, "ground_state": {"method": "r²SCAN+U", "program": "dft", "energy_above_hull_meV_per_atom": 45}, "notes_on_the_results": {"notes": ["By their coarse meshes of k-points, the list's energies can be several meV off.", "The lowest orders that were compared lie within 1 meV per magnetic atom of each other, so in this method the crystal would order only below about 10 K, if at all, unless other pairs of spins couple more strongly.", "The magnetic order is undecided, since the lowest states are too close to rank with confidence. One of them has opposed spins and no net moment, and the values are for another.", "This is the lowest state found from 17 collinear starts. The list's distances and energies, per Fe, are from rougher runs with fewer k-points, on the structure relaxed from parallel spins. With the full k-points, and relaxed only where that promised a gain, the best other state lies 0.3 meV per Fe higher. The gap depends on the order: in r²SCAN+U and on the same k-points, another state, with opposed spins and no net moment, has a gap that is 0.09 eV wider. The list leaves out further states, from +0.4 up.", "The electrons with a U may settle in several states, and this is the lowest that a search found in this cell."]}}